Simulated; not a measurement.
{"title": "Zn dissolved in TiN", "series": ["Guests in TiN, between the sites", "Guests in TiN, on the N site", "Guests in TiN, on the Ti site", "Zn in conducting nitrides, between the sites", "Zn in conducting nitrides, on a metal's site", "Zn in conducting nitrides, on a non-metal's site"], "method": "Plane-wave PAW DFT in our DFT code, in a neutral periodic cell of the ideal crystal, of fixed size, at 0 K, with no zero-point energy or spin–orbit coupling. The learned potential PET-OMat-S 1.0 proposed starting structures, and gives none of the values. r²SCAN relaxed them with quicker settings: a 2×2×2 k-mesh, a smearing of 0.2 eV, coarser grids, larger cores for a host's late metals, and plane waves that fade out around 390 eV. r²SCAN's energies are single points at those structures, on a 6×6×6 mesh (interpolated from a coarser one) with that cutoff at 510 eV and a search for lower electronic and magnetic states, and are extrapolated from a smearing of 0.1 eV to none. PBEsol, RPBE and optB86b-vdW gave single points on the coarse mesh, with spin only where r²SCAN has moments and with those structures stretched to each one's own lattice, and take r²SCAN's correction for the mesh.", "definitions": "A solution energy is that of putting one guest atom in the crystal, and is positive where that costs energy. The guest comes from hexagonal close-packed Zn. A removed host atom goes to a reservoir at either of two limits. Each is where the host meets that pure element (hexagonal close-packed Ti; N₂ gas) or, if that comes first, where the other element's vacancies cost nothing. Each method has its own limits, which are named as in r²SCAN. These are outer bounds, which ignore antisites, the host's other compounds and any that the guest would form. A relaxation volume is by how much the defect would swell a free crystal, from the cell's pressure. The strain energy is roughly what that swelling would take off the solution energy, and hasn't been taken off. A route's highest saddle includes the making of any vacancy, and so is its activation energy in equilibrium, along its easiest direction. Routes and sites that aren't listed aren't compared, and may be lower.", "known_errors": "These solution energies haven't been checked against measurements. Interstitials' barriers in compounds haven't been checked against measurements. In compounds, activation energies were on average 51% off the measured ones, and 9 of 10 were too high. That misses our mark for the values. In tests, a final mesh 1.6 times as dense moved 9 solution energies by 0.03 eV on average (0.9% of their size, and 0.06 eV at most). Cells of twice the size moved 15 solution energies by 0.05 eV on average (1.4% of their size, and 0.19 eV at most). VASP in our DFT code's place moved 9 solution energies by 0.01 eV on average (0.3% of their size, and 0.03 eV at most).", "host": {"name": "TiN", "structure": "rock salt", "space_group": "Fm-3m (225)", "r²SCAN lattice constants, Å": [4.232, 4.232, 4.232], "r²SCAN bulk modulus, GPa": 296, "supercell": "128 sites, at least 11.97 Å from their images", "formation energy, eV per atom": {"r²SCAN": -1.95, "PBEsol": -1.93, "RPBE": -1.52, "optB86b-vdW": -1.94}, "r²SCAN mean Bader charges, e": {"Ti": 1.83, "N": -1.83}, "r²SCAN chemical potentials, in eV from the pure elements'": {"Ti-rich (where N vacancies cost nothing)": {"Ti": -0.89, "N": -3.01}, "N-rich (where Ti vacancies cost nothing)": {"Ti": -3.11, "N": -0.8}}}, "sites": {"on the Ti site": {"solution energy, eV": {"against pure Ti": {"r²SCAN": 3.95, "PBEsol": 4.24, "RPBE": 3.89, "optB86b-vdW": 4.16}, "Ti-rich (where N vacancies cost nothing)": {"r²SCAN": 3.06, "PBEsol": 3.15, "RPBE": 2.91, "optB86b-vdW": 3.21}, "N-rich (where Ti vacancies cost nothing)": {"r²SCAN": 0.85, "PBEsol": 0.61, "RPBE": 1.14, "optB86b-vdW": 0.7}}, "agreement": "r²SCAN, PBEsol, RPBE and optB86b-vdW put its value against pure Ti from 3.89 to 4.24 eV, a spread of 9% of r²SCAN's value.", "in r²SCAN": {"guest's nearest atoms' distances, Å": {"N": [2.15, 2.15, 2.15, 2.15, 2.15, 2.15]}, "guest's Bader charge, e": 1.22, "guest's Bader volume, Å³": 8.0, "guest's moment, μB": 0.0, "relaxation volume, Å³": 0.8, "those distances in the perfect crystal, Å": {"N": [2.12, 2.12, 2.12, 2.12, 2.12, 2.12]}, "guest's distance from the site, Å": 0.0, "largest move of a host atom, Å": 0.03, "strain energy of the fixed cell, eV": 0.0, "atoms around the guest (x y z from it, Å)": "N 0.00 2.15 0.00; N 2.15 0.00 0.00; N 0.00 -2.15 0.00; N 0.00 0.00 -2.15; N 0.00 0.00 2.15; N -2.15 0.00 0.00; Ti 0.00 2.11 -2.11; Ti 2.11 0.00 -2.12; Ti -2.12 2.11 0.00; Ti 2.12 2.11 0.00; Ti -2.11 0.00 -2.12; Ti 2.12 -2.11 0.00; Ti 0.00 -2.12 2.11; Ti 0.00 2.12 2.11; Ti 2.11 0.00 2.12; Ti -2.11 0.00 2.12; Ti 0.00 -2.12 -2.11; Ti -2.12 -2.11 0.00"}}, "on the N site": {"solution energy, eV": {"against pure N": {"r²SCAN": 7.42, "PBEsol": 7.06, "RPBE": 6.4, "optB86b-vdW": 7.06}, "Ti-rich (where N vacancies cost nothing)": {"r²SCAN": 4.41, "PBEsol": 4.29, "RPBE": 4.36, "optB86b-vdW": 4.12}, "N-rich (where Ti vacancies cost nothing)": {"r²SCAN": 6.63, "PBEsol": 6.83, "RPBE": 6.12, "optB86b-vdW": 6.64}}, "agreement": "r²SCAN, PBEsol, RPBE and optB86b-vdW put its value against pure N from 6.40 to 7.42 eV, a spread of 14% of r²SCAN's value.", "in r²SCAN": {"guest's nearest atoms' distances, Å": {"Ti": [2.3, 2.3, 2.3, 2.3, 2.3, 2.3]}, "guest's Bader charge, e": -1.0, "guest's Bader volume, Å³": 14.8, "guest's moment, μB": 0.0, "relaxation volume, Å³": 11.2, "those distances in the perfect crystal, Å": {"Ti": [2.12, 2.12, 2.12, 2.12, 2.12, 2.12]}, "guest's distance from the site, Å": 0.0, "largest move of a host atom, Å": 0.18, "strain energy of the fixed cell, eV": 0.09, "atoms around the guest (x y z from it, Å)": "Ti -2.30 0.00 0.00; Ti 0.00 0.00 -2.30; Ti 0.00 0.00 2.30; Ti 2.30 0.00 0.00; Ti 0.00 2.30 0.00; Ti 0.00 -2.30 0.00; N 2.13 2.13 0.00; N -2.13 0.00 -2.13; N 0.00 2.13 2.13; N 0.00 -2.13 -2.13; N 2.13 0.00 2.13; N -2.13 -2.13 0.00; N -2.13 2.13 0.00; N 0.00 2.13 -2.13; N 2.13 0.00 -2.13; N -2.13 0.00 2.13; N 2.13 -2.13 0.00; N 0.00 -2.13 2.13"}}, "added, as an interstitial": {"solution energy, eV": {"r²SCAN": 9.28, "PBEsol": 9.19, "RPBE": 8.94, "optB86b-vdW": 9.14}, "agreement": "r²SCAN, PBEsol, RPBE and optB86b-vdW put it from 8.94 to 9.28 eV, a spread of 4% of r²SCAN's value.", "in r²SCAN": {"form": "The guest lies off the sites, 1.83 Å from the nearest.", "guest's nearest atoms' distances, Å": {"N": [1.9, 1.9, 1.9, 1.91], "Ti": [2.24, 2.24, 2.24, 2.24]}, "guest's Bader charge, e": 0.84, "guest's Bader volume, Å³": 7.4, "guest's moment, μB": 0.0, "relaxation volume, Å³": 19.0, "atoms around the guest (x y z from it, Å)": "N -1.10 1.10 1.10; N 1.10 1.10 -1.10; N 1.10 -1.10 1.10; N -1.10 -1.10 -1.10; Ti -1.30 1.29 -1.30; Ti 1.29 1.29 1.29; Ti 1.29 -1.30 -1.29; Ti -1.29 -1.30 1.29", "strain energy of the fixed cell, eV": 0.28}}}, "compared": {"Ti-rich (where N vacancies cost nothing)": {"lowest of these sites": {"r²SCAN": "Ti site", "PBEsol": "Ti site", "RPBE": "Ti site", "optB86b-vdW": "Ti site"}, "each route's highest saddle over the guest on its lowest site, eV": {"as an interstitial": {"r²SCAN": 7.53, "PBEsol": 7.4, "RPBE": 7.21, "optB86b-vdW": 7.19}, "by N vacancies": {"r²SCAN": 4.18, "PBEsol": 3.87, "RPBE": 3.92, "optB86b-vdW": 3.69}}, "lowest of these routes": {"r²SCAN": "by N vacancies", "PBEsol": "by N vacancies", "RPBE": "by N vacancies", "optB86b-vdW": "by N vacancies"}}, "N-rich (where Ti vacancies cost nothing)": {"lowest of these sites": {"r²SCAN": "Ti site", "PBEsol": "Ti site", "RPBE": "Ti site", "optB86b-vdW": "Ti site"}, "each route's highest saddle over the guest on its lowest site, eV": {"as an interstitial": {"r²SCAN": 9.74, "PBEsol": 9.93, "RPBE": 8.97, "optB86b-vdW": 9.7}, "by N vacancies": {"r²SCAN": 10.83, "PBEsol": 11.49, "RPBE": 9.21, "optB86b-vdW": 11.24}}, "lowest of these routes": {"r²SCAN": "as an interstitial", "PBEsol": "as an interstitial", "RPBE": "as an interstitial", "optB86b-vdW": "as an interstitial"}}}, "run_times": ["r²SCAN relaxation of the perfect supercell, in our DFT code (128 atoms): 56 s on 16 vCPUs (AMD EPYC).", "r²SCAN single points at the full cutoff, on the fine mesh with a search for lower electronic states, and on the coarse mesh, in our DFT code, 5 runs (128 to 129 atoms): 344 to 1,910 s each on 32 vCPUs (AMD EPYC, Intel Xeon).", "single points in PBEsol, RPBE, optB86b-vdW, in our DFT code, 4 runs (128 to 129 atoms): 128 to 418 s each on 8 vCPUs (AMD EPYC).", "relaxations of a reference crystal or molecule in each functional, in our DFT code, 8 runs (2 atoms): 6 to 15 s each on 8 vCPUs (AMD EPYC).", "a search for single sites' forms with the learned potential PET-OMat-S 1.0, which only proposes structures, 2 runs (128 atoms): 92 to 100 s each on 4 vCPUs (Intel Xeon).", "r²SCAN relaxations of one site, in our DFT code, 2 runs (128 atoms): 94 to 136 s each on 8 vCPUs (AMD EPYC, Intel Xeon).", "a search for forms and paths with the learned potential PET-OMat-S 1.0, which only proposes structures (129 atoms): 876 s on 8 vCPUs (AMD EPYC).", "a stretch of the search for the lowest path, which is many r²SCAN relaxations and elastic bands, in our DFT code (129 atoms): 801 s on 16 vCPUs (AMD EPYC)."]}